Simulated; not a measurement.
{"formula": "Ra4Cu2Sc2O9", "space_group": "Fmmm", "property": "relaxed structure and formation energy", "method": {"name": "r²SCAN", "program": "dft", "known_error": "On oxides and halides in our tests, it missed measured formation enthalpies by 0.07 eV per atom and volumes by 1% on average."}, "notes": ["A learned potential took the relaxation's first steps, and DFT finished it. No distortion of lower symmetry was looked for, except any that an order of spins or orbitals brings, so the crystal may be unstable against one.", "The values with spin–orbit coupling rest on a further run, with no atom moved and the spins started along c. All the others leave it out.", "The hull is built from a list of measured and predicted phases of these elements, in the same method. Most of those were relaxed by a learned potential and then loosely by DFT, which in a few left the potential's cell as it was.", "In our tests the cohesive energies of 22 transition metals missed by 0.4 eV per atom on average, and a compound carries its elements' errors in proportion.", "A label such as O1 counts that element's sites, in the structure's order.", "The formation energy is relative to bcc Ra, fcc Cu, hcp Sc (ferromagnetic in r²SCAN, unlike the real metal; the moments lower that metal by about 40 meV per Sc atom) and O₂ molecules.", "Our list of phases has no other structure of this formula, so none was compared.", "Nearly all the compounds of Ra from which the hull is built are copies of like elements' compounds, so a missing competing phase is likelier than usual.", "r²SCAN binds monovalent Cu in oxides too weakly against divalent Cu and the metal, by about 0.1 eV for each Cu atom in our test against measurement. So it makes Cu₂O unstable against CuO and Cu, though the real one is stable.", "Radium has no stable isotope, so this crystal is radioactive.", "Its gap is called direct or indirect in the zone of the magnetic cell, which is twice as large as the crystal's primitive cell and folds its bands.", "r²SCAN can choose the wrong magnetic order, or give one to a crystal that really has none."], "caution": "Some of these results are doubtful; see the notes after them.", "structure": {"cell": {"a": 8.414, "b": 8.449, "c": 15.95}, "sites": [["Ra", "16n", 0.2472, 0, 0.1299], ["Cu", "8h", 0, 0.2247, 0], ["Sc", "8c", 0, 0.25, 0.25], ["O", "4a", 0, 0, 0], ["O", "8f", 0.25, 0.25, 0.25], ["O", "8i", 0, 0, 0.2459], ["O", "16m", 0, 0.2363, 0.3885]], "relaxed_in": "r²SCAN", "before_relaxation": {"source": "a guess, made by putting other elements into another crystal's structure, with its cell estimated from like compounds, by learned potentials and a fit to DFT's volumes", "space_group": "Fmmm", "cell": {"a": 8.322, "b": 8.422, "c": 16.043}, "sites": [["Ra", "16n", 0.245, 0, 0.1264], ["Cu", "8h", 0, 0.2388, 0], ["Sc", "8c", 0, 0.25, 0.25], ["O", "4a", 0, 0, 0], ["O", "8f", 0.25, 0.25, 0.25], ["O", "8i", 0, 0, 0.2403], ["O", "16m", 0, 0.2274, 0.3863]]}}, "values": {"formation_energy_eV_per_atom": -2.61, "energy_above_hull_meV_per_atom": 0, "cohesive_energy_eV_per_atom": 5.39, "band_gap_eV": 0.82, "gap_is_direct": false, "least_direct_gap_eV": 0.86, "density_g_per_cm3": 7.41, "volume_Å3_per_atom": 16.67, "magnetic_order": "antiferromagnetic", "kind_of_order_is_decided_in_this_method": true, "net_moment_μB_per_formula_unit": 0.0, "formation_energy_with_spin_orbit_eV_per_atom": -2.612, "band_gap_with_spin_orbit_eV": 0.78, "dimensions_of_bonding": 3, "is_polar": false, "nearest_neighbours_Å": {"Cu–O": 1.81, "Sc–O": 2.1, "Ra–O": 2.78}, "neighbours": {"Ra": "9 O at 2.78 to 3.06 Å", "Cu": "3 O (2 at 1.81 and 1 at 1.90 Å) [CuO₃, flat, with angles of 100 and 159°]", "Sc": "6 O (2 at 2.10, 2 at 2.11 and 2 at 2.21 Å) [ScO₆ octahedron]", "O1": "2 Cu at 1.90 Å (180° apart) and 4 Ra at 2.94 Å", "O2 and O3": "2 Sc at 2.10 to 2.11 Å (176 to 180° apart) and 4 Ra at 2.78 to 2.91 Å", "O4": "1 Cu at 1.81 Å, 1 Sc at 2.21 Å (Cu–O–Sc 167°) and 4 Ra (2 at 2.93 and 2 at 3.06 Å)"}, "shortest_distances_of_other_pairs_Å": {"Ra–Cu": 3.5, "Ra–Sc": 3.53, "Cu–Cu": 3.8, "Ra–Ra": 3.83, "Cu–Sc": 3.99}, "lowest_mixture_of_other_formulas": [{"formula": "Ra2CuScO4", "space_group": "P4/mmm", "share_of_atoms": 0.377, "formation_energy_eV_per_atom": -2.707, "structure_is_by_analogy": true}, {"formula": "Ra3Sc2O6", "space_group": "I4/mmm", "share_of_atoms": 0.302, "formation_energy_eV_per_atom": -3.2, "structure_is_by_analogy": true}, {"formula": "Ra2Cu3O6", "space_group": "P2/m", "share_of_atoms": 0.259, "formation_energy_eV_per_atom": -1.54, "structure_is_by_analogy": true}, {"formula": "Ra3Sc4O9", "space_group": "R-3m", "share_of_atoms": 0.063, "formation_energy_eV_per_atom": -3.443, "structure_is_by_analogy": true}], "energy_above_that_mixture_meV_per_atom": -10}, "notes_on_the_results": {"notes": ["Through its 9 O, Ra shares faces with 5 Ra and 4 Sc, edges with 2 Cu, and corners with 10 Ra and 2 Cu. Through its 3 O, Cu shares edges with 4 Ra, and corners with 4 Ra, 1 Cu (Cu–O–Cu 180°) and 2 Sc. Through its 6 O, Sc shares faces with 8 Ra, and corners with 2 Cu and 4 Sc (Sc–O–Sc 176 to 180°).", "The relaxed crystal is itself among the listed phases, one built by analogy with a form of Ba₄Cu₂Sc₂O₉.", "Where a spin is spread over several atoms, as here, the gap in r²SCAN was typically about half of HSE06's in our tests."]}, "run_times": {"relaxation_and_ground_state": ["The learned potential PET-MAD, first guess at the structure, which DFT may not use (17 atoms): 12 s on 4 vCPUs (AMD EPYC).", "r²SCAN single point, 6 runs (17 atoms): from 21 s (64 k-points, light settings) to 2.4 min (75 k-points, spin-polarised, light settings) on 4 vCPUs (Intel Xeon), summing to 6.0 min.", "r²SCAN single point, 11 runs: from 21 s (17 atoms, 256 k-points) to 6.0 min (34 atoms, 144 k-points, spin-polarised) on 16 vCPUs, summing to 13 min.", "r²SCAN relaxation (17 atoms, 75 k-points, 10 steps): 86 s on 16 vCPUs (Intel Xeon).", "r²SCAN single point with band energies, 3 runs (34 atoms, spin-polarised): from 72 s (24 k-points, bands at 14 k-points) to 9.3 min (144 k-points, bands at 69 k-points) on 16 vCPUs, summing to 19 min.", "r²SCAN+SOC single point with band energies (34 atoms, 24 k-points, bands at 14 k-points): 13 min on 16 vCPUs (AMD EPYC).", "Together these used 13 vCPU-hours."]}}